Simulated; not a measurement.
{"material": "amorphous SiO₂/largely crystalline HfO₂ with an oxide layer of 75% Sm and 25% Ga", "family": "dipole layers between amorphous silica and largely crystalline hafnia", "design": {"dopant": "Sm", "codopant": "Ga", "share": 25}, "added_cations_1e14_per_cm2": {"Ga": 1.81, "Sm": 5.44}, "method": "Learned potentials made this structure. NEP89 quenched the two films, and PET-MAD relaxed them, and then, with every mass set to 25 u, melted the middle of the stack at 5000 K, held it at 3200 K for 4.5 ps, cooled it to 1400 K in 9 ps and then to 100 K, and relaxed it. r²SCAN in our DFT code at 500 eV (PAW, Γ point, dipole correction) then relaxed it for up to 12 steps, towards 0.12 eV/Å. Atoms tagged 0 stayed where the potentials put them, and those tagged 2 moved as one body. The undoped stacks' and crystalline oxides' values were calculated beforehand in our DFT code, with the same PAW files. A threshold shift is the vacuum step of a blank, which is the same stack with a layer of HfO₂, less this stack's. The learned potential is poor for open 4f shells, so it melted Y in place of Sm, and only the DFT relaxation tells the two apart. There Sm is trivalent, with its 4f electrons held in the core, so their levels are left out of the gap.", "check_against_measurements": "This method missed its check: for six elements, differences between mean shifts were 0.32 V off, where 0.25 was allowed and predicting no change gives 0.44. That supports a large change's direction, and not its size. The other quantities are unchecked. No measured shift was compared for Ga. No measured shift was compared for Sm.", "limits": "There is no silicon channel, gate metal or fixed charge, and the layer was put at the interface by hand. The potentials have no explicit long-range electrostatics. PET-MAD's energies favour large dipoles more than r²SCAN's do, so it probably exaggerates differences between layers. The slab's free faces can set its gap. The melt's height is fixed by an assumed volume for each oxide, which the added thickness mostly repeats.", "note": "This is one small glass. Its step scatters from glass to glass by 0.6 to 1.2 V, depending on the layer, so only the mean of many is a prediction. A state's shares are as our DFT code divides it among the atoms, and another division would give other shares.", "caution": "Some of these results are doubtful; see the notes after them.", "zero_of_the_shifts": "The blank only adds HfO₂ to HfO₂, which should shift nothing, yet its vacuum step lies 0.26 ± 0.05 V from that of the stack with no layer, for an unknown cause. So the zero of these shifts is unsure by about that much, and those from the blank were mostly more negative than the measured ones.", "threshold_shift_of_all_cells_V": {"mean": -0.354, "standard_error": 0.072, "cells": 126, "mean_from_the_stack_with_no_layer": -0.102}, "r2SCAN": {"vacuum_step_hafnia_less_silica_eV": -1.514, "slab_gap_eV": 4.107, "highest_filled_state_shares": {"O": 0.94, "Si": 0.0, "Hf": 0.02, "Ga": 0.0, "Sm": 0.04}, "lowest_empty_state_shares": {"O": 0.39, "Si": 0.0, "Hf": 0.59, "Ga": 0.02, "Sm": 0.0}, "threshold_shift_V": -0.41, "largest_force_left_eV_per_angstrom": 0.146, "dopants": {"Ga": {"effective_coordination_number": 4.0, "oxygen_bond_angstrom": 1.868, "share_of_its_oxygens_on_Si": 0.25, "share_of_its_oxygens_on_Hf": 0.75}, "Sm": {"effective_coordination_number": 5.6, "oxygen_bond_angstrom": 2.341, "share_of_its_oxygens_on_Si": 0.58, "share_of_its_oxygens_on_Hf": 0.46}}, "Si_O_Si_bridges": 41, "oxygens_on_one_Si": 14, "O_O_bonds": 0}, "structure_from_the_learned_potentials": {"cell_angstrom": [10.5, 10.5, 29.0], "elements": "O O O O O Si O Si O O O O Si O Si O Si O Si O O O O Si O Si Si Si O Si O O O Si O Si Si O Si Si O O Si O O Si O Si O O O O O O O Si Si O O O O Si O O O O O O Si O O Si O O O O Hf O Hf Hf Hf Hf O O O O O O O Hf O O O O O O Hf O Hf Hf O O O O O O Hf O O O O Hf O Hf O O O Hf O Hf O O O O Hf O O O O O Hf Hf Hf O O Hf Hf O O Hf O Hf Hf Hf Ga O O O O Sm Sm Sm Sm Sm Ga O O O O O Sm O O O", "tags": "11101000101010011001111111101001000111111101001000110011101000000100001011211122222121222121112122121111212211212121222222112212221211111211211211111111111111111111", "positions_angstrom": [[5.209, 1.158, 10.588], [2.214, 7.726, 9.877], [5.118, 6.878, 10.444], [7.817, 4.798, 8.023], [8.676, 5.375, 12.565], [1.522, 1.25, 6.272], [5.402, 3.393, 7.766], [4.64, 0.647, 6.403], [6.302, 10.328, 13.181], [2.52, 8.545, 5.452], [4.053, 4.564, 9.836], [1.077, 5.396, 6.753], [4.898, 0.047, 9.487], [9.558, 6.74, 7.984], [8.636, 4.002, 6.866], [9.286, 1.249, 9.415], [1.865, 7.311, 11.414], [3.071, 0.876, 6.158], [10.462, 2.067, 8.625], [1.665, 8.531, 12.429], [1.058, 10.383, 17.895], [7.594, 6.939, 9.609], [4.193, 1.124, 13.639], [9.92, 5.303, 11.567], [7.906, 2.322, 11.639], [0.711, 9.276, 16.748], [5.06, 10.348, 14.307], [1.106, 8.886, 6.169], [5.277, 4.802, 12.144], [4.436, 5.568, 5.771], [0.708, 10.421, 5.709], [0.831, 2.748, 9.849], [4.964, 9.688, 5.769], [10.241, 6.297, 6.564], [1.336, 2.779, 5.666], [7.535, 9.458, 12.529], [4.361, 5.603, 11.087], [8.272, 10.234, 11.301], [2.697, 1.91, 13.704], [8.86, 1.194, 10.987], [3.001, 6.176, 11.778], [9.426, 4.991, 10.055], [2.011, 4.146, 6.299], [9.933, 9.626, 15.89], [1.316, 8.785, 7.796], [4.153, 4.334, 8.25], [2.348, 2.289, 12.095], [5.995, 3.208, 6.241], [0.04, 7.7, 5.786], [4.352, 5.691, 7.391], [0.424, 6.53, 11.489], [8.641, 9.24, 13.677], [7.597, 3.036, 6.136], [9.241, 5.176, 5.897], [3.316, 10.03, 9.512], [0.909, 2.579, 11.44], [6.416, 7.813, 10.325], [9.753, 3.099, 7.607], [6.946, 8.072, 11.89], [5.626, 4.54, 5.377], [3.855, 8.33, 7.691], [4.02, 8.399, 6.061], [4.667, 7.1, 5.325], [5.421, 1.825, 5.637], [1.115, 1.322, 7.817], [10.298, 1.386, 11.868], [2.792, 3.655, 7.652], [5.012, 0.698, 7.987], [2.661, 8.774, 8.713], [3.067, 4.83, 5.257], [2.971, 3.259, 14.492], [8.626, 5.834, 8.952], [3.33, 3.124, 17.874], [5.713, 2.864, 19.447], [2.335, 1.92, 23.742], [5.563, 2.676, 16.55], [4.248, 9.311, 19.456], [4.164, 8.139, 17.469], [7.585, 8.317, 23.315], [2.333, 5.731, 22.22], [0.584, 8.318, 23.318], [0.585, 3.067, 23.317], [7.585, 6.844, 21.927], [0.422, 2.43, 18.289], [0.584, 9.569, 21.733], [9.423, 0.22, 19.891], [0.585, 1.596, 21.927], [5.836, 7.172, 23.741], [0.585, 4.319, 21.735], [6.105, 6.872, 17.336], [9.332, 9.611, 23.688], [0.537, 7.975, 17.756], [4.233, 5.581, 18.14], [7.638, 5.494, 18.065], [9.334, 1.92, 23.741], [9.311, 5.52, 20.082], [4.085, 8.317, 23.318], [7.584, 1.595, 21.927], [5.845, 1.392, 18.016], [5.834, 5.731, 22.219], [7.94, 8.042, 17.749], [9.244, 3.077, 20.092], [5.832, 5.303, 20.174], [7.474, 0.118, 17.948], [2.334, 7.171, 23.743], [4.238, 8.96, 14.327], [5.833, 0.482, 22.217], [9.334, 7.17, 23.742], [5.885, 0.107, 20.029], [2.443, 8.182, 19.532], [4.082, 4.317, 21.736], [0.686, 9.293, 19.675], [7.584, 9.568, 21.731], [2.443, 6.6, 18.176], [4.082, 9.567, 21.734], [2.286, 2.915, 20.089], [2.332, 9.612, 23.691], [2.334, 0.482, 22.218], [0.585, 6.845, 21.928], [9.334, 0.482, 22.216], [5.834, 1.921, 23.742], [5.834, 4.363, 23.693], [5.762, 0.121, 15.734], [5.904, 8.131, 19.301], [7.584, 3.067, 23.318], [4.085, 1.595, 21.928], [2.362, 5.472, 20.0], [4.084, 6.844, 21.931], [7.582, 4.318, 21.734], [2.331, 4.362, 23.694], [7.451, 4.135, 19.636], [9.335, 5.731, 22.218], [7.58, 9.306, 19.508], [8.481, 1.999, 15.3], [0.596, 5.482, 18.155], [2.267, 1.583, 18.577], [4.083, 4.169, 19.629], [9.334, 4.36, 23.691], [2.243, 0.196, 20.124], [7.388, 3.449, 16.063], [5.835, 9.613, 23.69], [0.564, 4.051, 19.675], [9.367, 6.665, 18.442], [4.084, 3.066, 23.318], [9.25, 1.736, 18.806], [0.225, 3.926, 12.109], [5.892, 5.282, 15.965], [7.823, 2.69, 18.015], [5.935, 9.231, 9.678], [0.49, 9.684, 13.771], [6.95, 5.836, 13.998], [7.729, 9.593, 15.87], [5.688, 2.549, 12.18], [8.923, 3.201, 13.564], [3.441, 8.096, 15.704], [9.427, 8.177, 19.814], [6.62, 7.67, 15.572], [1.827, 9.025, 15.627], [8.537, 4.844, 15.182], [2.783, 6.39, 16.099], [3.942, 4.269, 16.099], [6.734, 3.498, 13.944], [1.498, 0.992, 14.198], [4.037, 0.414, 18.196]]}, "structure_after_r2SCAN": {"cell_angstrom": [10.5, 10.5, 29.0], "elements": "O O O O O Si O Si O O O O Si O Si O Si O Si O O O O Si O Si Si Si O Si O O O Si O Si Si O Si Si O O Si O O Si O Si O O O O O O O Si Si O O O O Si O O O O O O Si O O Si O O O O Hf O Hf Hf Hf Hf O O O O O O O Hf O O O O O O Hf O Hf Hf O O O O O O Hf O O O O Hf O Hf O O O Hf O Hf O O O O Hf O O O O O Hf Hf Hf O O Hf Hf O O Hf O Hf Hf Hf Ga O O O O Sm Sm Sm Sm Sm Ga O O O O O Sm O O O", "tags": "11101000101010011001111111101001000111111101001000110011101000000100001011211122222121222121112122121111212211212121222222112212221211111211211211111111111111111111", "positions_angstrom": [[5.242, 1.088, 10.605], [2.254, 7.665, 9.821], [5.065, 6.907, 10.25], [7.817, 4.798, 8.023], [8.845, 5.323, 12.553], [1.522, 1.25, 6.272], [5.402, 3.393, 7.766], [4.64, 0.647, 6.403], [6.472, 10.066, 13.373], [2.52, 8.545, 5.452], [4.09, 4.522, 9.854], [1.077, 5.396, 6.753], [4.901, 0.033, 9.473], [9.558, 6.74, 7.984], [8.636, 4.002, 6.866], [9.291, 1.222, 9.388], [1.946, 7.291, 11.365], [3.071, 0.876, 6.158], [10.462, 2.067, 8.625], [1.801, 8.557, 12.319], [1.089, 10.024, 17.724], [7.587, 6.933, 9.564], [4.172, 0.696, 13.445], [10.051, 5.254, 11.525], [7.922, 2.335, 11.58], [0.729, 8.972, 16.542], [5.042, 10.053, 14.244], [1.106, 8.886, 6.169], [5.438, 4.974, 12.064], [4.436, 5.568, 5.771], [0.708, 10.421, 5.709], [0.822, 2.766, 9.806], [4.964, 9.688, 5.769], [10.241, 6.297, 6.564], [1.336, 2.779, 5.666], [7.594, 9.317, 12.44], [4.418, 5.652, 11.02], [8.222, 10.225, 11.254], [2.86, 1.714, 13.429], [8.823, 1.183, 10.943], [3.076, 6.17, 11.767], [9.469, 4.998, 10.033], [2.011, 4.146, 6.299], [9.978, 9.464, 15.717], [1.316, 8.785, 7.796], [4.153, 4.334, 8.25], [2.364, 1.962, 11.855], [5.995, 3.208, 6.241], [0.04, 7.7, 5.786], [4.352, 5.691, 7.391], [0.52, 6.508, 11.47], [8.775, 8.962, 13.459], [7.597, 3.036, 6.136], [9.241, 5.176, 5.897], [3.315, 10.019, 9.52], [0.936, 2.488, 11.366], [6.385, 7.809, 10.207], [9.753, 3.099, 7.607], [6.886, 8.013, 11.781], [5.626, 4.54, 5.377], [3.855, 8.33, 7.691], [4.02, 8.399, 6.061], [4.667, 7.1, 5.325], [5.421, 1.825, 5.637], [1.115, 1.322, 7.817], [10.288, 1.335, 11.825], [2.792, 3.655, 7.652], [5.012, 0.698, 7.987], [2.661, 8.774, 8.713], [3.067, 4.83, 5.257], [3.598, 3.098, 13.782], [8.626, 5.834, 8.952], [3.253, 2.818, 17.61], [5.665, 2.5, 19.213], [2.341, 1.52, 23.511], [5.599, 2.495, 16.388], [4.217, 9.001, 19.258], [4.146, 7.845, 17.284], [7.59, 7.917, 23.084], [2.339, 5.331, 21.989], [0.59, 7.918, 23.086], [0.591, 2.667, 23.086], [7.591, 6.444, 21.696], [0.406, 2.068, 18.053], [0.59, 9.169, 21.502], [9.434, -0.162, 19.679], [0.591, 1.196, 21.696], [5.841, 6.772, 23.51], [0.591, 3.919, 21.503], [6.054, 6.626, 17.196], [9.338, 9.211, 23.457], [0.517, 7.629, 17.47], [4.219, 5.284, 17.952], [7.611, 5.064, 17.82], [9.339, 1.52, 23.51], [9.299, 5.131, 19.828], [4.091, 7.917, 23.087], [7.589, 1.195, 21.696], [5.844, 1.059, 17.72], [5.84, 5.331, 21.988], [7.919, 7.673, 17.578], [9.256, 2.678, 19.898], [5.837, 4.931, 19.942], [7.51, -0.194, 17.778], [2.34, 6.771, 23.512], [4.313, 8.625, 14.181], [5.839, 0.082, 21.986], [9.34, 6.77, 23.511], [5.891, -0.271, 19.814], [2.421, 7.804, 19.319], [4.088, 3.917, 21.505], [0.675, 8.909, 19.462], [7.59, 9.168, 21.5], [2.412, 6.25, 17.981], [4.088, 9.167, 21.503], [2.289, 2.537, 19.875], [2.338, 9.212, 23.46], [2.339, 0.082, 21.987], [0.59, 6.445, 21.697], [9.34, 0.082, 21.985], [5.84, 1.521, 23.511], [5.839, 3.963, 23.462], [5.598, -0.084, 15.724], [5.884, 7.785, 19.115], [7.59, 2.667, 23.086], [4.09, 1.195, 21.697], [2.334, 5.089, 19.774], [4.09, 6.444, 21.7], [7.588, 3.918, 21.503], [2.337, 3.962, 23.463], [7.438, 3.737, 19.434], [9.34, 5.332, 21.987], [7.583, 8.936, 19.304], [8.466, 1.871, 15.271], [0.59, 5.118, 17.919], [2.267, 1.237, 18.366], [4.079, 3.811, 19.389], [9.34, 3.96, 23.46], [2.273, -0.194, 19.908], [7.404, 3.398, 16.029], [5.84, 9.213, 23.459], [0.553, 3.673, 19.441], [9.349, 6.274, 18.181], [4.09, 2.667, 23.087], [9.242, 1.354, 18.587], [0.407, 3.886, 12.049], [5.867, 5.107, 15.798], [7.804, 2.337, 17.859], [5.957, 9.231, 9.574], [0.532, 9.745, 13.595], [6.985, 5.814, 13.833], [7.732, 9.408, 15.639], [5.613, 2.648, 12.177], [9.072, 3.124, 13.579], [3.426, 7.811, 15.528], [9.448, 7.776, 19.578], [6.549, 7.5, 15.448], [1.867, 8.827, 15.418], [8.627, 4.759, 15.183], [2.746, 6.115, 15.89], [3.934, 4.014, 15.817], [6.812, 3.456, 13.899], [1.585, 1.16, 14.207], [4.032, 0.116, 18.02]]}, "notes_on_the_results": {"known_limit": "Where our DFT code holds a lanthanide's 4f shell in the core, it uses pslibrary's PAW files with an added f projector. That projector was set by agreement with VASP, so a repeat in VASP isn't wholly independent. "}, "run_times": ["melt and quench of 2 cells with the learned potential PET-MAD, 64 runs (164 atoms): 3,313 to 5,301 s each on 4 vCPUs (AMD EPYC, Intel Xeon).", "r²SCAN relaxation in our DFT code, 128 runs (164 atoms): 157 to 1,051 s each on 16 vCPUs (AMD EPYC, Intel Xeon).", "HSE06 single point in our DFT code, 4 runs (164 atoms): 526 to 1,251 s each on 16 vCPUs (AMD EPYC, Intel Xeon)."]}